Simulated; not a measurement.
{"formula": "MgP4", "space_group": "P2_1/c", "property": "self-trapping of a carrier as a small polaron", "of": {"carrier": "hole"}, "method": {"name": "r²SCAN supercell at one k-point, searched from several distortions in PBEsol, with the carrier's self-interaction avoided by taking its energy from an orbital of the distorted, neutral cell and its forces from a run with a twentieth of it", "program": "VASP 6.6.1, with our DFT code for the permittivities", "known_error": "In 34 cases in oxides and halides, of which only three were free holes, it agreed with measurement on whether a carrier traps itself."}, "notes": ["A starting distortion around a single atom was calculated for P, and for no other element."], "structure": {"cell": {"a": 5.176, "b": 5.104, "c": 7.56, "beta": 98.76}, "sites": [["Mg", "2a", 0, 0, 0], ["P", "4e", 0.2536, 0.206, 0.7536], ["P", "4e", 0.3975, 0.6086, 0.0994]], "relaxed_in": "r²SCAN", "starting_structure": "a measured one from the Crystallography Open Database"}, "values": {"trapping_energy_eV": 0.0}, "ground_state": {"method": "r²SCAN", "program": "our DFT code", "energy_above_hull_meV_per_atom": 0, "magnetic_order": "none"}, "notes_on_the_results": {"notes": ["The supercell has 50 atoms, and its images lie 9.8 Å apart. In that cell, at one mean-value k-point, away from Γ, VASP relaxed six starting distortions with PBEsol, in which none bound the hole, and then the likeliest of them with r²SCAN. In r²SCAN, at that k-point, the undistorted cell's highest filled orbital is 96% on P, counting only what lies within spheres about the atoms.", "No self-trapped hole was found. From the likeliest starting structure it spread too far to count as localised in both functionals, even when the forces that it exerts on the atoms were artificially increased. So the trapping energy is given as 0. A large polaron, wider than the cell, isn't ruled out.", "The remaining notes are on the crystal's structure and ground state.", "At its size, the gap in r²SCAN is typically 20 to 40% too narrow, by our tests, and can be under half the real one."]}, "run_times": {"this_property": ["Our DFT code, r²SCAN single point (10 atoms, 48 k-points): 5 s on 4 vCPUs (Intel Xeon 6975P-C).", "Our DFT code, r²SCAN DFPT Γ-point phonons, permittivity and Born charges with their ground state (10 atoms, 120 k-points, further k-points of its own for the field's response): 48 s on 16 vCPUs (AMD EPYC)."]}}